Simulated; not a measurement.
{"formula": "LiFeP2O7", "space_group": "P2_1", "property": "lattice thermal conductivity", "of": {"temperature_K": 600}, "method": {"name": "the phonons' Boltzmann equation with three-phonon, four-phonon and isotope scattering but none by spins, and wave-like tunnelling between branches, on forces from r²SCAN+U", "program": "The DFT code, phono3py 4.13 and FourPhonon 1.3, with our own scripts for the force constants", "known_error": "In our test of r²SCAN near 300 K on 7 crystals with such strongly damped phonons, it was typically a factor of 1.4 from the measured value, and mostly too low. None of those was a metal or a magnet, or held hydrogen."}, "notes": ["The conductivity is a mean over directions, for the perfect lattice as it is at 0 K, whether or not that survives to this temperature.", "The force constants were fitted to the forces in 142 randomly displaced supercells, with Born charges found by perturbation theory with PBEsol+U, on the crystal as relaxed in that, with a U of 3.5 eV on Fe.", "The forces are those of the antiferromagnetic state that was calculated, at 0 K. Heat that the spins carry is left out, and so is their scattering of phonons. That scattering would lower the lattice's part, above all where the spins are disordered. In our test at 300 K, MnF₂, MnO and MnTe, and NiO and Fe₂O₃ with a U, came out at 0.7 to 1.4 times their measured conductivities, but Cr₂O₃ at 3.4 times.", "The strongest bonds set the cubic forces' share, which says little of a loosely held atom.", "The carriers' medians are weighted by the heat that each mode carries, and that of the free path needn't be the product of the other two. These medians follow whichever modes still carry the heat, so more scattering can raise them.", "Branches are counted from the lowest at each wavevector.", "The phonons' mesh has 315 wavevectors, and a listed mode's share of the heat is that of all its equivalent wavevectors together. The modes nearest Γ also stand for the longer waves that the mesh misses, so their shares, and those of the lowest frequencies, depend on the mesh. The four-phonon rates are sampled at random, so the lifetime and share of a mode that is scattered mostly that way can be far off.", "Tunnelling between branches is in the conductivity, and is left out of the shares of the heat and of the medians.", "An element's sites are numbered in the order in which the structure lists them.", "The heat capacity and the diffusivity too are the vibrations' alone.", "Wavevectors q are in the reciprocal axes of the conventional cell.", "The remaining notes are on the crystal's structure and ground state.", "In our tests on oxides, the gap in r²SCAN with a U missed measured ones by 0.5 eV on average, and was about as often too wide as too narrow.", "r²SCAN+U can choose the wrong magnetic order, or give one to a crystal that really has none."], "caution": "Some of these results are doubtful; see the notes after them.", "values": {"conductivity_W_per_m_K": 2.2, "conductivity_by_axis_W_per_m_K": {"a": 2.4, "b": 2.0, "c": 2.3}, "principal_conductivities_W_per_m_K": [2.0, 2.0, 2.5], "isotopically_pure_conductivity_W_per_m_K": 2.2, "conductivity_in_100_nm_grains_W_per_m_K": 1.8, "conductivity_by_axis_within_one_100_nm_grain_W_per_m_K": {"a": 2.0, "b": 1.7, "c": 1.9}, "frequency_below_which_heat_is_carried_in_100_nm_grains_cm-1": {"50%": 67, "90%": 225}, "percent_of_heat_by_the_lowest_three_branches_in_100_nm_grains": 73, "lattice_thermal_diffusivity_mm2_per_s": 0.71, "isochoric_heat_capacity_MJ_per_m3_K": 3.03, "heat_carriers": {"median_free_path_nm": 19, "median_speed_km_per_s": 3.4, "median_lifetime_ps": 4.8, "percent_of_heat_capacity_that_carries_half_the_heat": 0.35}, "frequency_below_which_heat_is_carried_cm-1": {"50%": 60, "90%": 183}, "percent_of_heat_by_frequency_cm-1": {"0 to 50": 36, "50 to 100": 42, "100 to 150": 9, "150 to 200": 4, "200 to 250": 2, "250 to 300": 2, "300 to 350": 1, "over 350": 5}, "percent_of_heat_by_branch": {"1": 29, "2": 25, "3": 24, "4": 3, "5": 2, "6": 2, "7 to 66": 15}, "modes_that_carry_the_most_heat": [{"branch": 3, "at": "q = (1/9, 0, 0)", "equivalent_wavevectors": 2, "frequency_cm-1": 51, "speed_km_per_s": 6.5, "lifetime_ps": 9.0, "percent_of_heat": 4.6}, {"branch": 3, "at": "q = (0, 0, 1/7)", "equivalent_wavevectors": 2, "frequency_cm-1": 47, "speed_km_per_s": 6.6, "lifetime_ps": 8.0, "percent_of_heat": 3.6}, {"branch": 1, "at": "q = (1/9, 0, 0)", "equivalent_wavevectors": 2, "frequency_cm-1": 28, "speed_km_per_s": 4.1, "lifetime_ps": 16, "percent_of_heat": 3.4}, {"branch": 1, "at": "q = (0, 0, 1/7)", "equivalent_wavevectors": 2, "frequency_cm-1": 24, "speed_km_per_s": 3.3, "lifetime_ps": 29, "percent_of_heat": 3.4}, {"branch": 3, "at": "q = (1/9, 0, −1/7)", "equivalent_wavevectors": 2, "frequency_cm-1": 67, "speed_km_per_s": 6.8, "lifetime_ps": 5.2, "percent_of_heat": 2.8}, {"branch": 1, "at": "q = (0, 1/5, 1/7)", "equivalent_wavevectors": 4, "frequency_cm-1": 38, "speed_km_per_s": 3.2, "lifetime_ps": 12, "percent_of_heat": 2.7}, {"branch": 3, "at": "q = (0, 1/5, 0)", "equivalent_wavevectors": 2, "frequency_cm-1": 51, "speed_km_per_s": 5.6, "lifetime_ps": 6.3, "percent_of_heat": 2.7}, {"branch": 2, "at": "q = (1/9, 1/5, 0)", "equivalent_wavevectors": 4, "frequency_cm-1": 47, "speed_km_per_s": 3.9, "lifetime_ps": 7.7, "percent_of_heat": 2.4}], "heat_capacity_weighted_anharmonic_linewidth_percent_of_frequency": 4.6, "cubic_forces_at_classical_thermal_displacements_percent_of_harmonic": 19, "four_phonon_percent_of_heat_carrying_phonons_scattering": 23, "tunnelling_percent_of_conductivity": 28}, "structure": {"cell": {"a": 4.838, "b": 8.106, "c": 6.977, "beta": 109.28}, "sites": [["Li", "2a", 0.1768, 0, 0.1671], ["Fe", "2a", 0.2186, 0.3613, 0.2342], ["P", "2a", 0.2075, 0.0768, 0.5824], ["P", "2a", 0.4019, 0.6809, 0.0235], ["O", "2a", 0.0619, 0.5375, 0.3628], ["O", "2a", 0.134, 0.1648, 0.3792], ["O", "2a", 0.1902, 0.8253, 0.9807], ["O", "2a", 0.2458, 0.516, 0.0115], ["O", "2a", 0.3923, 0.9244, 0.5853], ["O", "2a", 0.3996, 0.2088, 0.7438], ["O", "2a", 0.3962, 0.1801, 0.1029]], "relaxed_in": "r²SCAN+U (U = 2.5 eV on Fe)", "starting_structure": "a measured one from the Crystallography Open Database"}, "ground_state": {"method": "r²SCAN+U", "program": "dft", "energy_above_hull_meV_per_atom": 0, "magnetic_order": "antiferromagnetic"}, "notes_on_the_results": {"notes": ["The direction of the lowest principal value lies 28° from the normal to a and b.", "The conductivity would be 25% higher without four-phonon scattering, and unchanged in the relaxation-time approximation.", "Our own correction for the longest sound waves, which phono3py's mesh samples poorly, gives 14% of the conductivity.", "The grains' walls are taken to scatter every phonon. The conductivity in grains includes 0.61 W/(m K) of tunnelling, which was calculated again with the walls' scattering added to the modes' widths. The values by axis within one grain include tunnelling.", "Tunnelling isn't calculated again for the mean values without four-phonon scattering and with one isotope of each element, but is held at 0.61 W/(m K).", "By the fitted force constants, the lowest optical mode at Γ is 98 cm⁻¹, with 60% of its kinetic energy on O (16% on O7 and 11% on O6) and 30% on P (15% on P2 and 15% on P1); and the lowest mode of the waves that double the cell, at q = (0, 0, 1/2), is 64 cm⁻¹, with 52% of its kinetic energy on O (16% on O1 and 10% on O6), 25% on P (13% on P2 and 12% on P1) and 20% on Fe. A mode can be low because its atoms are heavy, so these shares needn't show which atom is held most loosely.", "At 600 K its phonons are strongly damped. Heat then also shifts their frequencies, which is left out, and can change the value by a third or more.", "A separate calculation of its harmonic spectrum, by frozen waves, found no imaginary mode at its own wavevectors."]}, "run_times": {"this_property": ["Drawing of randomly displaced supercells: 3 s on 4 vCPUs (AMD EPYC).", "r²SCAN+U single point, 146 runs (spin-polarised): from 10 s (66 atoms, 4 k-points) to 41 s (110 atoms, 2×2×2 k-mesh) on 16 vCPUs (AMD EPYC), summing to 51 min.", "PBEsol+U single point (22 atoms, 40 k-points, spin-polarised): 40 s on 4 vCPUs (AMD EPYC).", "PBEsol+U single point (22 atoms, 144 k-points, spin-polarised): 26 s on 16 vCPUs (AMD EPYC).", "PBEsol+U relaxation (22 atoms, 40 k-points, spin-polarised, 6 steps): 19 s on 16 vCPUs (AMD EPYC).", "PBEsol+U single point with band energies, 2 runs (22 atoms, 144 k-points, spin-polarised): 46 s (bands at 92 k-points) and 54 s (bands at 154 k-points) on 16 vCPUs (AMD EPYC).", "PBEsol+U DFPT permittivity and Born charges with their ground state (22 atoms, 60 k-points, further k-points of its own for the field's response, spin-polarised): 61 s on 16 vCPUs (AMD EPYC).", "phono3py and FourPhonon, phonon Boltzmann transport with three-phonon scattering and randomly sampled four-phonon processes, after a fit of force constants to given forces (22 atoms, 315 three-phonon q-points): 16 min on 16 vCPUs (AMD EPYC).", "Together these used 19 vCPU-hours."]}}